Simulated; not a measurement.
{"formula": "BiAl2Se4", "space_group": "P4/nnc", "property": "point defect", "of": {"defect": "N on Se's site"}, "method": {"name": "HSE06 supercell at one k-point, with the atoms held where r²SCAN+rVV10 left them after a search in PBEsol, and corrected for its size", "program": "VASP 6.6.1, with our DFT code for the band gap and the permittivities, and pydefect 0.10.1 for the correction", "known_error": "Only two deep acceptors' levels were checked, which were 0.06 and 0.13 eV deeper than measured."}, "notes": ["Charges from +1 to −1 were calculated, in a supercell of 56 atoms whose images lie 11.0 Å apart. There, at one mean-value k-point, away from Γ, VASP relaxed seven defect structures with PBEsol, and then, with r²SCAN+rVV10, the best at each charge that the defect held. A relaxation stops, often at its first step in the second functional, once it is predicted to gain under 4 meV more in the first or 8 meV in the second, and that gain is counted. One that runs out of steps may have up to 50 meV left. The size correction (after Kumagai and Oba) uses a static permittivity of 8.7 to 17.3 by axis.", "Only the nearest neighbours are listed, so longer bonds may be left out.", "In such a compound of Bi, HSE06's gap may be too wide as well as too narrow, and the levels' depths err with it.", "The remaining notes are on the crystal's structure and ground state.", "Without spin–orbit coupling, the gap in r²SCAN+rVV10 of a compound of Pb, Bi or Po can be far wider than the real one, as it is in PbTe and Bi₂Te₃.", "With spin–orbit coupling a gap in r²SCAN+rVV10 is usually too narrow, so it needn't be nearer the real one than the gap without."], "caution": "Some of these results are doubtful; see the notes after them.", "structure": {"origin_choice": 2, "cell": {"a": 7.793, "c": 12.445}, "sites": [["Bi", "4e", 0.25, 0.25, 0.1235], ["Al", "4c", 0.25, 0.75, 0.75], ["Al", "4d", 0.25, 0.75, 0], ["Se", "16k", 0.0785, 0.5893, 0.1253]], "relaxed_in": "r²SCAN+rVV10", "starting_structure": "a calculated one from the Materials Project"}, "values": {"host_band_gap_eV": 3.02, "stable_charges": [1, -1], "transition_levels": [{"charges": "+1/-1", "above_valence_band_eV": 0.67, "below_conduction_band_eV": 2.35}]}, "ground_state": {"method": "r²SCAN+rVV10", "program": "our DFT code", "energy_above_hull_meV_per_atom": 0, "magnetic_order": "none"}, "notes_on_the_results": {"notes": ["VASP then ran HSE06 on four of the defect's structures and on the perfect cell, with the atoms held. Those are the states that were stable in r²SCAN or might become so, and the hybrid hasn't tested any other charge. The valence-band top is the perfect cell's highest level, moved by r²SCAN's step from its k-point to the true top, and the gap of 3.0 eV is HSE06's by our DFT code. These values leave out spin–orbit coupling, which narrows the ground state's gap by 0.87 eV.", "As the Fermi level rises through the gap, the defect's charge goes from +1 to −1. (+1/−1) lies 0.67 eV above the valence-band top and 2.35 eV below the conduction-band bottom. It takes more than one electron at once (negative U), and there the charge 0 lies 0.15 eV higher.", "Counting from the valence-band top, the study from r²SCAN+rVV10's energies, in the same gap, has (+1/−1) at 0.66 eV.", "At a charge of −1, it has 2 Al at 1.82 Å, where Se had 2 Al at 2.40 Å, and lies 0.8 Å off the site. At a charge of +1, it has 2 Al at 1.84 Å and 1 Bi at 2.14 Å, where Se had 2 Al at 2.40 Å, and lies 0.7 Å off the site, and 2 Bi atoms have moved 1.0 to 1.2 Å off their sites.", "At a charge of +1 at least one starting structure didn't settle, or rearranged the whole cell, and is left out.", "The remaining notes are on the crystal's structure and ground state.", "The ground state's band edges weren't searched for again with spin–orbit coupling, so its gap with that may be too wide."]}, "run_times": {"this_property": ["Our DFT code, r²SCAN single point (28 atoms, 18 k-points): 23 s on 4 vCPUs (AMD EPYC).", "Our DFT code, r²SCAN single point (28 atoms, 75 k-points): 14 s on 16 vCPUs (AMD EPYC).", "Our DFT code, r²SCAN single point with band energies, 6 runs (28 atoms, 18 k-points): from 11 s (bands at 8 k-points) to 19 s (bands at 30 k-points) on 16 vCPUs (AMD EPYC), summing to 1.7 min.", "Our DFT code, r²SCAN single point with band energies (28 atoms, 32 k-points, bands at 4 k-points): 33 s on 4 vCPUs (AMD EPYC).", "Our DFT code, HSE06 single point with band energies (28 atoms, 18 k-points, bands at 5 k-points): 3.6 min on 32 vCPUs (AMD EPYC).", "Our DFT code, r²SCAN DFPT Γ-point phonons, permittivity and Born charges with their ground state (28 atoms, 36 k-points, further k-points of its own for the field's response): 2.7 min on 16 vCPUs (AMD EPYC).", "pydefect, finite-size charge corrections, 35 runs: 2 to 5 s each on 4 vCPUs, summing to 1.9 min.", "Its runs, timed or not, include those on the perfect crystal, and the semilocal search for the defect's structures."]}}